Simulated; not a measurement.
{"subject": "A step of wet etching: the Si–Si bond of SiH(SiH₃)₂–SiH₃, attacked in water by HO₂⁻, as an oxidant, with no further water molecules", "context": "The cluster is a free molecule that stands for one site of silicon, with no lattice to hold it. The etchant is met in the SC-1 clean. Clusters and etchants are crossed systematically, so this needn't be a workable etch, and one step's rate isn't a film's etch rate.", "cluster_smiles": "[SiH3][SiH:1]([SiH3])[SiH3:2]", "etchant_smiles": "[O-:3][OH:4]", "numbered_atoms": "1 is the centre, 2 leaves it, and 3 or an atom like it attacks, and parts from 4. Protons on N, O, S and halogens are free to move, so the names are of the starting forms.", "total_charge": -1, "method": {"search": "A learned potential (OrbMol-v2), with a correction for the solvent that we fitted to DFT, searched at random for the complexes, intermediates and saddles, with protons passing directly or by way of the other molecules. It kept only paths on which the named etchant breaks the named bond, though a water may bind the centre too, and which leave the cluster's other bonds whole. So an attack by another of the molecules, on another bond or on a capping group may be faster. Most of that search ran on a quicker network that we taught to copy the potential, which then refined the lowest. All structures are closed shells, so no path by way of radicals, or of the solid's own electrons and holes, was searched.", "structures_and_vibrations": "B3LYP-D4 in PySCF, in a C-PCM continuum of water with SMD's radii (but at least 2 Å for metals), then converged the lowest candidates, followed each saddle downhill to both its ends by relaxations in short steps, and gave the vibrations, by differences of its forces. Its basis is def2-SVP on H to F, and def2-TZVP on heavier atoms without the main groups' f functions, with diffuse functions on N, chalcogens and halogens. Every structure, vibration and energy here is from DFT or beyond. ", "energies": "Final energies are single points by PySCF, in the def2-TZVPD basis with density fitting, in SMD's continuum of water at 25 °C, with SMD18's radii for Br and I and at least 2 Å for each metal. Elements past Kr have def2's scalar-relativistic core potentials, and there is no other relativity, no spin–orbit coupling and no counterpoise correction. The second continuum is C-PCM, with 1.2 times the van der Waals radii (1.32 Å for H, and at least 2.4 Å for metals) and no surface tensions. The values in a vacuum are on the same structures. There most ions with two or more negative charges don't bind their last electrons, which only the basis holds in. CCSD(T) is a composite estimate of its basis limit in a vacuum, with ωB97M-V's solvation energy added: Hartree–Fock in quadruple zeta, MP2's correlation extrapolated from triple and quadruple zeta (both by PySCF), and Psi4's DLPNO-CCSD(T) less its local MP2 in triple zeta, with its normal cut-offs, but for a tight one on pairs and looser ones on triples. The bases are jun-cc-pV(n+d)Z for H, B to F and Al to Cl, cc-pwCVnZ for the d block, and aug-cc-pwCVnZ less its highest diffuse shell for the heavier p block, with core potentials from Cu on. The d block's outer cores and the heavier p block's d shells are correlated, and other cores are frozen. On 14 small reactions of ours, the local approximation was 0.014 eV (0.6% of their mean size) from canonical CCSD(T) on average, and at most 0.04 eV (3%), and bound every complex a little too weakly.", "charges_and_bond_orders": "Charges, Wiberg's bond orders (both in intrinsic atomic orbitals) and frontier levels are ωB97M-V's in SMD. Atoms are numbered by their lines in that point's own structure, and angles are in degrees.", "free_energies": "A free energy adds to each method's energy the zero-point and thermal terms of a rigid rotor and harmonic oscillator, with Grimme's free-rotor entropy for soft modes, at 1 mol/L. Each state is the lowest arrangement that was found for it, with no symmetry number or entropy of conformers, so values are for one bond. Changes of conformer and of hydrogen bonds, the moves of protons away from an intermediate's centre or within the reactants' and products' complexes, and a metal's uptake of water are all taken to be fast.", "barriers_and_rates": "The barrier is the largest rise in free energy along the path, from the separate reactants, their complex, or any intermediate that is reached before that rise's top. B3LYP-D4, with estimated thermal terms, judges which minima off the path are so reached. But where such a minimum seemed deep enough to raise the barrier, and its way in lay within about 30 kJ/mol of that top, ωB97M-V at 25 °C settles it for all methods. Every method's barrier is along the path that is lowest by ωB97M-V, which needn't be its own lowest. Rates are Eyring's, with no tunnelling or recrossing. The continuum is that of pure water at 25 °C at every temperature, which is a rough stand-in for a hot or concentrated bath, and its own entropy is counted in the energy. Bringing molecules together costs a gas's entropy here, so a barrier from the separate reactants probably grows too fast with temperature, by roughly 15 kJ/mol in 100 K, and these rates give no reliable activation energy."}, "known_errors": "These calculations missed their check against measurements, in every method. On 31 measured rates of molecules in water, ωB97M-V's barriers are 13 kJ/mol (17%) off on average, which is over a hundredfold in rate. It orders 49 of 53 clearly different pairs of molecules' rates rightly, but its differences are about as far off as the measured ones are large. Against 19 etch rates of Si, Ge and their compounds, each taken as one site's barrier, it's 27 kJ/mol (30%) off, and orders only 16 of 21 clear pairs rightly, so it doesn't predict selectivities. Its 22 activation energies are 30 kJ/mol (51%) too low on average. No molecule tested an oxidation, fluoride's attack on Si, or any bond of Si or Ge but Si–O, and nothing tested HfO₂, ZrO₂, a low-k film or any III–V compound but AlN. For Si–Si and Si–H bonds, ωB97M-V's barriers are 4 kJ/mol (5%) off on average against five etch rates of silicon, in baths with no oxidant. The continuum alone hydrates a small ion too weakly, so with few waters the separate reactants lie too high, by tens of kJ/mol where there are none, and the levels above them are too low. The barrier can still be much higher, with so little water to carry a proton or hydrate the group that leaves. In our oxidations by peroxides, ωB97M-V is on average 14 kJ/mol (about 12% of the barrier) above CCSD(T) at 100 highest saddles whose O–O is over 1.7 Å, by up to 49, but on average level with it at 292 shorter ones. So a barrier with a long O–O is probably too high, and its choice between two mechanisms with unlike O–O lengths is unreliable. The products' complex is the lowest oxidised form that was found, which may lie further steps beyond the last saddle. In our own tests, three new searches in place of the one, with an earlier and less thorough way of following them up, moved 102 barriers by 4 kJ/mol (6%) on average, 13 of them by over 10, and by at most 26. Converging and vibrating the structures again in a triple-zeta basis on every atom moved 21 smaller cases' barriers by 1.2 kJ/mol (1.4%) on average, and by at most 4. The forces leave out the grid's response. Adding it, on a finer grid, moved 34 structures' free energies by 0.3 kJ/mol on average (0.4% of a typical barrier), and by at most 3.", "separate_reactants": {"about": "The zero of every level is the cluster alone at 1 mol/L, and the etchant together with its waters at 1 mol/L, each in the continuum.", "cluster": {"centre": "Si2", "centre's_charge": -0.0, "centre's_neighbours": [{"atoms": "Si2–Si4", "group": "SiH₃, which leaves", "length_ang": 2.346, "bond_order": 1.0, "charge": 0.41}, {"atoms": "Si2–Si1", "group": "SiH₃", "length_ang": 2.346, "bond_order": 1.0, "charge": 0.41, "angle_from_the_leaving_atom": 110}, {"atoms": "Si2–Si3", "group": "SiH₃", "length_ang": 2.346, "bond_order": 1.0, "charge": 0.41, "angle_from_the_leaving_atom": 110}, {"atoms": "Si2–H8", "group": "H", "length_ang": 1.491, "bond_order": 0.96, "charge": -0.09, "angle_from_the_leaving_atom": 109}], "highest_filled_eV": -9.767, "lowest_empty_eV": 1.078}, "etchant_with_its_waters": {"molecules": "HO₂⁻", "highest_filled_eV": -8.118}}, "mechanism": "oxidation in several steps", "lowest_path_found": [{"point": "the reactants' complex", "molecules": "Si₄H₁₀ + HO₂⁻", "free_energy_at_25_C_kJ_per_mol": {"ωB97M-V": 22.4, "PBE0-D3(BJ)": 23.7, "r²SCAN-D4": 21.3, "LC-ωPBE-D3(BJ)": 25.5, "CCSD(T)": 23.7, "ωB97M-V in C-PCM": 28.8}, "energy_without_thermal_terms_by_ωB97M-V_kJ_per_mol": -11.2, "centre": "Si2", "centre's_charge": -0.01, "centre's_neighbours": [{"atoms": "Si2–Si4", "group": "SiH₃, which leaves", "length_ang": 2.347, "bond_order": 1.0, "charge": 0.42}, {"atoms": "Si2–Si1", "group": "SiH₃", "length_ang": 2.346, "bond_order": 1.0, "charge": 0.42, "angle_from_the_leaving_atom": 112}, {"atoms": "Si2–Si3", "group": "SiH₃", "length_ang": 2.346, "bond_order": 1.0, "charge": 0.41, "angle_from_the_leaving_atom": 111}, {"atoms": "Si2–H10", "group": "H", "length_ang": 1.493, "bond_order": 0.96, "charge": -0.1, "angle_from_the_leaving_atom": 107}]}, {"point": "held point 1", "what": "No clearly lower saddle was found for this part, in which Si2–O5 forms. So B3LYP-D4 held that bond at a series of lengths, and relaxed each structure from its neighbour, starting from an arrangement that the learned potential had searched for. This is that scan's highest point.", "scan's_lengths_ang": [1.86, 1.89, 2.04, 2.2, 2.37, 2.53], "scan's_B3LYP-D4_energies_above_a_minimum_with_the_bond_whole_kJ_per_mol": [0.2, 0.1, 4.5, 11.6, 13.3, 13.0], "free_energy_at_25_C_kJ_per_mol": {"ωB97M-V": 19.0, "PBE0-D3(BJ)": 25.0, "r²SCAN-D4": 15.5, "LC-ωPBE-D3(BJ)": 29.0, "CCSD(T)": 25.5, "ωB97M-V in C-PCM": -2.2}, "energy_without_thermal_terms_by_ωB97M-V_kJ_per_mol": -28.6, "note": "By ωB97M-V, with the thermal terms, it lies under a neighbouring minimum, and so is no barrier from that side.", "centre": "Si2", "centre's_charge": 0.1, "centre's_neighbours": [{"atoms": "Si2–Si4", "group": "SiH₃, which leaves", "length_ang": 2.347, "bond_order": 0.98, "charge": 0.41}, {"atoms": "Si2–Si1", "group": "SiH₃", "length_ang": 2.328, "bond_order": 0.99, "charge": 0.42, "angle_from_the_leaving_atom": 119}, {"atoms": "Si2–Si3", "group": "SiH₃", "length_ang": 2.34, "bond_order": 0.98, "charge": 0.41, "angle_from_the_leaving_atom": 114}, {"atoms": "Si2–O5", "group": "O(O)", "length_ang": 2.368, "bond_order": 0.14, "charge": -0.68, "hydrogen_bonds_accepted": 0, "angle_from_the_leaving_atom": 85}, {"atoms": "Si2–H10", "group": "H", "length_ang": 1.527, "bond_order": 0.85, "charge": -0.21, "angle_from_the_leaving_atom": 99}]}, {"point": "intermediate 1", "what": "an adduct", "molecules": "Si₄H₁₁O₂⁻", "free_energy_at_25_C_kJ_per_mol": {"ωB97M-V": -8.1, "PBE0-D3(BJ)": -7.5, "r²SCAN-D4": -16.3, "LC-ωPBE-D3(BJ)": 5.0, "CCSD(T)": -2.1, "ωB97M-V in C-PCM": -35.6}, "energy_without_thermal_terms_by_ωB97M-V_kJ_per_mol": -49.5, "centre": "Si2", "centre's_charge": 0.39, "centre's_neighbours": [{"atoms": "Si2–Si4", "group": "SiH₃, which leaves", "length_ang": 2.358, "bond_order": 0.92, "charge": 0.33}, {"atoms": "Si2–Si1", "group": "SiH₃", "length_ang": 2.513, "bond_order": 0.73, "charge": 0.14, "angle_from_the_leaving_atom": 89}, {"atoms": "Si2–Si3", "group": "SiH₃", "length_ang": 2.343, "bond_order": 0.96, "charge": 0.33, "angle_from_the_leaving_atom": 117}, {"atoms": "Si2–O5", "group": "O(O)", "length_ang": 1.86, "bond_order": 0.4, "charge": -0.61, "hydrogen_bonds_accepted": 0, "angle_from_the_leaving_atom": 87}, {"atoms": "Si2–H10", "group": "H", "length_ang": 1.503, "bond_order": 0.87, "charge": -0.17, "angle_from_the_leaving_atom": 125}]}, {"point": "saddle 1", "what": "Between the two ends of its descents, Si4–O5 forms, Si2–Si4 breaks and O5–O6 breaks.", "unstable_mode_per_cm": "334i", "that_mode_mostly_changes": ["O5–O6", "Si4–O5"], "free_energy_at_25_C_kJ_per_mol": {"ωB97M-V": 19.6, "PBE0-D3(BJ)": 9.7, "r²SCAN-D4": -16.1, "LC-ωPBE-D3(BJ)": 42.5, "CCSD(T)": 16.7, "ωB97M-V in C-PCM": -9.9}, "energy_without_thermal_terms_by_ωB97M-V_kJ_per_mol": -19.0, "centre": "Si2", "centre's_charge": 0.44, "centre's_neighbours": [{"atoms": "Si2–Si4", "group": "SiH₃, which leaves", "length_ang": 2.499, "bond_order": 0.62, "charge": 0.24}, {"atoms": "Si2–Si1", "group": "SiH₃", "length_ang": 2.359, "bond_order": 0.93, "charge": 0.31, "angle_from_the_leaving_atom": 95}, {"atoms": "Si2–Si3", "group": "SiH₃", "length_ang": 2.37, "bond_order": 0.91, "charge": 0.29, "angle_from_the_leaving_atom": 94}, {"atoms": "Si2–O5", "group": "O(O)", "length_ang": 1.763, "bond_order": 0.56, "charge": -0.58, "hydrogen_bonds_accepted": 0, "angle_from_the_leaving_atom": 69}, {"atoms": "Si2–H10", "group": "H", "length_ang": 1.524, "bond_order": 0.77, "charge": -0.23, "angle_from_the_leaving_atom": 161}], "other_changing_bonds": [{"atoms": "Si4–O5", "length_ang": 2.495, "bond_order": 0.17}, {"atoms": "O5–O6", "length_ang": 1.586, "bond_order": 0.84}]}, {"point": "the products' complex", "molecules": "Si₃H₈O + SiH₃O⁻", "free_energy_at_25_C_kJ_per_mol": {"ωB97M-V": -497.8, "PBE0-D3(BJ)": -479.2, "r²SCAN-D4": -499.0, "LC-ωPBE-D3(BJ)": -486.0, "CCSD(T)": -502.8, "ωB97M-V in C-PCM": -520.1}, "energy_without_thermal_terms_by_ωB97M-V_kJ_per_mol": -543.0, "centre": "Si2", "centre's_charge": 0.72, "centre's_neighbours": [{"atoms": "Si2–Si4", "group": "SiH₃(O), which leaves", "length_ang": 4.27, "bond_order": 0, "charge": 1.01}, {"atoms": "Si2–Si1", "group": "SiH₃", "length_ang": 2.357, "bond_order": 0.95, "charge": 0.33}, {"atoms": "Si2–Si3", "group": "SiH₃", "length_ang": 2.357, "bond_order": 0.95, "charge": 0.32}, {"atoms": "Si2–O5", "group": "OH", "length_ang": 1.644, "bond_order": 0.81, "charge": -0.98, "hydrogen_bonds_accepted": 0}, {"atoms": "Si2–H10", "group": "H", "length_ang": 1.494, "bond_order": 0.91, "charge": -0.16}]}], "barrier": {"at_25_C_kJ_per_mol": {"ωB97M-V": 27.7, "PBE0-D3(BJ)": 25.0, "r²SCAN-D4": 21.3, "LC-ωPBE-D3(BJ)": 42.5, "CCSD(T)": 25.5, "ωB97M-V in C-PCM": 28.8}, "range_over_the_methods_kJ_per_mol": 21.2, "that_range_as_percent_of_ωB97M-V's_barrier": 77, "by_ωB97M-V_it_runs": "from intermediate 1 to saddle 1", "its_parts_by_ωB97M-V_kJ_per_mol": {"energy_in_a_vacuum": 28.0, "the_continuum": 2.5, "zero_point_energy": -3.6, "thermal_enthalpy": -1.1, "minus_T_times_entropy": 1.8}, "the_same_rise_by_the_structures'_B3LYP-D4_kJ_per_mol": 13.7}, "rates": [{"celsius": 25, "barrier_by_ωB97M-V_kJ_per_mol": 27.7, "log10_of_the_rate_per_second_with_1_mol_per_L_of_etchant": {"ωB97M-V": 7.9, "PBE0-D3(BJ)": 8.4, "r²SCAN-D4": 9.1, "LC-ωPBE-D3(BJ)": 5.4, "CCSD(T)": 8.3, "ωB97M-V in C-PCM": 7.7}}, {"celsius": 80, "barrier_by_ωB97M-V_kJ_per_mol": 28.3, "log10_of_the_rate_per_second_with_1_mol_per_L_of_etchant": {"ωB97M-V": 8.7, "PBE0-D3(BJ)": 8.0, "r²SCAN-D4": 8.8, "LC-ωPBE-D3(BJ)": 5.5, "CCSD(T)": 7.9, "ωB97M-V in C-PCM": 7.7}}], "another_path": {"mechanism": "oxidation in several steps", "points": ["the reactants' complex", {"point": "held point 2", "what": "No lower saddle was found for this part, in which Si4–O5 forms. In its place this is the structure relaxed with Si4–O5 held apart, from which DFT falls to the bonded side when it's let go.", "force_left_on_that_bond_eV_per_ang": 0.0, "free_energy_at_25_C_kJ_per_mol": {"ωB97M-V": 30.4, "PBE0-D3(BJ)": 32.9, "r²SCAN-D4": 28.5, "LC-ωPBE-D3(BJ)": 34.2, "CCSD(T)": 32.2, "ωB97M-V in C-PCM": 30.3}, "energy_without_thermal_terms_by_ωB97M-V_kJ_per_mol": -9.4, "centre": "Si2", "centre's_charge": 0.01, "centre's_neighbours": [{"atoms": "Si2–Si4", "group": "SiH₃, which leaves", "length_ang": 2.346, "bond_order": 0.99, "charge": 0.42}, {"atoms": "Si2–Si1", "group": "SiH₃", "length_ang": 2.346, "bond_order": 0.99, "charge": 0.41, "angle_from_the_leaving_atom": 109}, {"atoms": "Si2–Si3", "group": "SiH₃", "length_ang": 2.344, "bond_order": 1.0, "charge": 0.41, "angle_from_the_leaving_atom": 111}, {"atoms": "Si2–H10", "group": "H", "length_ang": 1.491, "bond_order": 0.95, "charge": -0.1, "angle_from_the_leaving_atom": 111}], "other_changing_bonds": [{"atoms": "Si4–O5", "length_ang": 3.37, "bond_order": 0}]}, {"point": "intermediate 2", "what": "an intermediate with the bond whole", "molecules": "Si₄H₁₁O₂⁻", "free_energy_at_25_C_kJ_per_mol": {"ωB97M-V": -15.3, "PBE0-D3(BJ)": -16.6, "r²SCAN-D4": -23.1, "LC-ωPBE-D3(BJ)": -3.4, "CCSD(T)": -10.8, "ωB97M-V in C-PCM": -42.8}, "energy_without_thermal_terms_by_ωB97M-V_kJ_per_mol": -59.9, "centre": "Si2", "centre's_charge": -0.13, "centre's_neighbours": [{"atoms": "Si2–Si4", "group": "SiH₃(O), which leaves", "length_ang": 2.524, "bond_order": 0.73, "charge": 0.7}, {"atoms": "Si2–Si1", "group": "SiH₃", "length_ang": 2.348, "bond_order": 1.0, "charge": 0.36, "angle_from_the_leaving_atom": 114}, {"atoms": "Si2–Si3", "group": "SiH₃", "length_ang": 2.348, "bond_order": 1.0, "charge": 0.36, "angle_from_the_leaving_atom": 114}, {"atoms": "Si2–H10", "group": "H", "length_ang": 1.508, "bond_order": 0.94, "charge": -0.13, "angle_from_the_leaving_atom": 118}]}, {"point": "saddle 2", "what": "Between the two ends of its descents, Si2–O6 forms, Si2–Si4 breaks and O5–O6 breaks.", "unstable_mode_per_cm": "100i", "that_mode_mostly_changes": ["Si2–O6", "O5–O6", "Si2–Si4", "Si4–O6"], "free_energy_at_25_C_kJ_per_mol": {"ωB97M-V": 9.0, "PBE0-D3(BJ)": 3.7, "r²SCAN-D4": -17.1, "LC-ωPBE-D3(BJ)": 29.3, "CCSD(T)": 8.5, "ωB97M-V in C-PCM": -20.2}, "energy_without_thermal_terms_by_ωB97M-V_kJ_per_mol": -32.7, "centre": "Si2", "centre's_charge": -0.09, "centre's_neighbours": [{"atoms": "Si2–Si4", "group": "SiH₃(O), which leaves", "length_ang": 2.519, "bond_order": 0.63, "charge": 0.72}, {"atoms": "Si2–Si1", "group": "SiH₃", "length_ang": 2.35, "bond_order": 0.98, "charge": 0.35, "angle_from_the_leaving_atom": 106}, {"atoms": "Si2–Si3", "group": "SiH₃", "length_ang": 2.343, "bond_order": 1.0, "charge": 0.37, "angle_from_the_leaving_atom": 120}, {"atoms": "Si2–O6", "group": "O(O)(Si)", "length_ang": 2.645, "bond_order": 0.12, "charge": -0.58, "hydrogen_bonds_accepted": 0, "angle_from_the_leaving_atom": 40}, {"atoms": "Si2–H10", "group": "H", "length_ang": 1.503, "bond_order": 0.95, "charge": -0.13, "angle_from_the_leaving_atom": 116}], "other_changing_bonds": [{"atoms": "Si4–O6", "length_ang": 1.77, "bond_order": 0.56}, {"atoms": "O5–O6", "length_ang": 1.538, "bond_order": 0.9}]}, "the products' complex"], "barrier_at_25_C_kJ_per_mol": {"ωB97M-V": 30.4, "PBE0-D3(BJ)": 32.9, "r²SCAN-D4": 28.5, "LC-ωPBE-D3(BJ)": 34.2, "CCSD(T)": 32.2, "ωB97M-V in C-PCM": 30.3}}, "other_minima": [{"point": "intermediate 3", "what": "an intermediate with the bond broken and nothing in its place", "molecules": "Si₃H₇⁻ + SiH₄O₂", "free_energy_at_25_C_kJ_per_mol": {"ωB97M-V": -15.3, "PBE0-D3(BJ)": -8.2, "r²SCAN-D4": -18.3, "LC-ωPBE-D3(BJ)": 9.2, "CCSD(T)": -8.3, "ωB97M-V in C-PCM": -46.4}, "energy_without_thermal_terms_by_ωB97M-V_kJ_per_mol": -58.8, "centre": "Si2", "centre's_charge": -0.41, "centre's_neighbours": [{"atoms": "Si2–Si4", "group": "SiH₃(O), which leaves", "length_ang": 4.283, "bond_order": 0, "charge": 1.01}, {"atoms": "Si2–Si1", "group": "SiH₃", "length_ang": 2.353, "bond_order": 1.03, "charge": 0.34, "angle_from_the_leaving_atom": 95}, {"atoms": "Si2–Si3", "group": "SiH₃", "length_ang": 2.354, "bond_order": 1.03, "charge": 0.33, "angle_from_the_leaving_atom": 75}, {"atoms": "Si2–H10", "group": "H", "length_ang": 1.52, "bond_order": 0.94, "charge": -0.14, "angle_from_the_leaving_atom": 165}]}], "ways_into_side_wells": [{"from": "intermediate 2", "to": "intermediate 3", "point": "held point 3", "what": "No lower saddle was found for this part, in which Si2–Si4 breaks. In its place this is the structure relaxed with Si2–Si4 held apart, from which DFT falls to the bonded side when it's let go.", "force_left_on_that_bond_eV_per_ang": 0.13, "free_energy_at_25_C_kJ_per_mol": {"ωB97M-V": -1.3, "PBE0-D3(BJ)": 12.5, "r²SCAN-D4": 3.9, "LC-ωPBE-D3(BJ)": 28.8, "CCSD(T)": 5.7, "ωB97M-V in C-PCM": -32.2}, "energy_without_thermal_terms_by_ωB97M-V_kJ_per_mol": -40.7, "centre": "Si2", "centre's_charge": -0.47, "centre's_neighbours": [{"atoms": "Si2–Si4", "group": "SiH₃(O), which leaves", "length_ang": 4.216, "bond_order": 0.03, "charge": 1.0}, {"atoms": "Si2–Si1", "group": "SiH₃", "length_ang": 2.359, "bond_order": 1.04, "charge": 0.32, "angle_from_the_leaving_atom": 103}, {"atoms": "Si2–Si3", "group": "SiH₃", "length_ang": 2.36, "bond_order": 1.04, "charge": 0.32, "angle_from_the_leaving_atom": 77}, {"atoms": "Si2–H10", "group": "H", "length_ang": 1.528, "bond_order": 0.94, "charge": -0.15, "angle_from_the_leaving_atom": 160}]}, {"from": "intermediate 2", "to": "intermediate 1", "point": "saddle 3", "what": "Between the two ends of its descents, Si2–O5 forms and Si4–O5 breaks.", "unstable_mode_per_cm": "66i", "that_mode_mostly_changes": ["Si2–O5"], "free_energy_at_25_C_kJ_per_mol": {"ωB97M-V": 21.3, "PBE0-D3(BJ)": 27.6, "r²SCAN-D4": 18.2, "LC-ωPBE-D3(BJ)": 31.1, "CCSD(T)": 27.6, "ωB97M-V in C-PCM": 0.9}, "energy_without_thermal_terms_by_ωB97M-V_kJ_per_mol": -28.1, "centre": "Si2", "centre's_charge": 0.09, "centre's_neighbours": [{"atoms": "Si2–Si4", "group": "SiH₃, which leaves", "length_ang": 2.325, "bond_order": 0.99, "charge": 0.42}, {"atoms": "Si2–Si1", "group": "SiH₃", "length_ang": 2.346, "bond_order": 0.99, "charge": 0.41, "angle_from_the_leaving_atom": 117}, {"atoms": "Si2–Si3", "group": "SiH₃", "length_ang": 2.338, "bond_order": 0.98, "charge": 0.41, "angle_from_the_leaving_atom": 115}, {"atoms": "Si2–O5", "group": "O(O)", "length_ang": 2.431, "bond_order": 0.12, "charge": -0.69, "hydrogen_bonds_accepted": 0, "angle_from_the_leaving_atom": 71}, {"atoms": "Si2–H10", "group": "H", "length_ang": 1.522, "bond_order": 0.86, "charge": -0.2, "angle_from_the_leaving_atom": 105}], "other_changing_bonds": [{"atoms": "Si4–O5", "length_ang": 2.77, "bond_order": 0.07}]}], "net_reaction": {"about": "That bond's reaction with the neutral reagent, between separate molecules in the continuum with no explicit water, each at 1 mol/L but for water, which is pure. The path's own products may differ from these, as by taking up water. Against eight measured equilibria, ωB97M-V's net reactions are 28 kJ/mol (109%) too favourable for the four in which HF replaces a borate's OH, and 6 (47%) off on average for the rest.", "smiles": "OO + [SiH3][SiH]([SiH3])[SiH3] >> O + [SiH3]O[SiH]([SiH3])[SiH3]", "free_energy_at_25_C_kJ_per_mol": {"ωB97M-V": -477.9, "PBE0-D3(BJ)": -451.6, "r²SCAN-D4": -464.6, "LC-ωPBE-D3(BJ)": -467.2, "CCSD(T)": -485.8, "ωB97M-V in C-PCM": -480.0}, "energy_without_thermal_terms_by_ωB97M-V_kJ_per_mol": -492.1}, "other_saddles_or_held_points": {"about": "These are the structures' own B3LYP-D4 energies, with no thermal terms, above the reactants' complex. None is on the paths above.", "list": [{"between": ["intermediate 2", "a side reaction's product"], "is_a_saddle": true, "energy_kJ_per_mol": -4.8, "changing_bonds_ang": ["Si–O 2.94", "Si–O 2.89"]}, {"between": ["the reactants' complex", "a side reaction's product"], "is_a_saddle": true, "energy_kJ_per_mol": 2.2, "changing_bonds_ang": ["Si–O 3.30"]}, {"between": ["the products' complex", "intermediate 3"], "is_a_saddle": true, "energy_kJ_per_mol": 2.4, "changing_bonds_ang": ["Si–O 2.85", "O–O 1.61"]}]}, "starts_in_the_search": 12181, "series": ["Si–SiH₃, with H or SiH₃ on the centre, in which what changes is the number of SiH₃ groups on the centre", "SiH–SiH₃, with SiH₃ or GeH₃ on the centre, in which what changes is the number of GeH₃ groups on the centre", "MH with three M′H₃ groups, one of which leaves, in which what changes is the elements M and M′", "SiH–SiH₃, with SiH₃ or OSiH₃ on the centre, in which what changes is the number of OSiH₃ groups on the centre", "SiH(SiH₃)₂–SiH₃ with each etchant"], "structures_ang": {"the separate cluster": ["Si -0.854 -2.035 -0.219", "Si -0.554 0.232 0.304", "Si -0.176 1.452 -1.663", "Si 1.281 0.477 1.745", "H 0.366 -2.557 -0.890", "H -1.093 -2.835 1.012", "H -2.010 -2.222 -1.136", "H -1.780 0.748 0.977", "H 1.048 0.942 -2.337", "H 0.017 2.896 -1.365", "H -1.322 1.314 -2.602", "H 1.491 1.907 2.096", "H 1.077 -0.292 3.001", "H 2.510 -0.028 1.078"], "the reactants' complex": ["Si 0.581 -0.685 2.313", "Si 1.193 0.184 0.221", "Si 0.120 2.227 -0.207", "Si 0.795 -1.355 -1.505", "O -2.910 -0.630 0.133", "O -3.190 -0.114 -1.229", "H 0.874 0.302 3.386", "H -0.867 -1.012 2.356", "H 1.354 -1.924 2.595", "H 2.663 0.441 0.257", "H 0.461 2.717 -1.569", "H 0.558 3.249 0.781", "H -1.354 2.080 -0.113", "H 1.290 -2.707 -1.133", "H 1.496 -0.922 -2.744", "H -0.656 -1.458 -1.807", "H -2.408 -0.393 -1.734"], "held point 1": ["Si -0.556 -2.135 -0.375", "Si 0.274 -0.240 0.692", "Si 2.410 0.447 0.028", "Si -1.197 1.533 1.136", "O -0.028 0.350 -1.582", "O -1.393 0.830 -1.823", "H -0.921 -3.250 0.555", "H 0.437 -2.707 -1.326", "H -1.803 -1.845 -1.142", "H 0.526 -0.720 2.120", "H 3.465 0.077 1.019", "H 2.825 -0.152 -1.270", "H 2.478 1.928 -0.126", "H -2.636 1.187 0.968", "H -0.915 2.754 0.336", "H -1.045 1.930 2.570", "H -1.923 0.015 -1.779"], "intermediate 1": ["Si 0.632 -1.896 -0.905", "Si 0.396 0.374 0.146", "Si -1.235 0.904 -1.450", "Si -0.357 -0.666 2.125", "O 0.350 1.975 1.092", "O 0.853 3.099 0.295", "H 1.334 -1.831 -2.236", "H -0.600 -2.706 -1.204", "H 1.484 -2.861 -0.124", "H 1.835 0.615 -0.217", "H -1.783 2.293 -1.405", "H -0.743 0.691 -2.844", "H -2.399 -0.014 -1.280", "H -0.910 0.185 3.220", "H 0.750 -1.461 2.734", "H -1.423 -1.645 1.764", "H 1.815 2.944 0.289"], "saddle 1": ["Si 0.319 2.234 -0.267", "Si 0.452 -0.118 -0.392", "Si -1.655 -0.637 -1.343", "Si -0.307 -0.508 1.957", "O 1.617 -1.109 0.486", "O 2.943 -1.576 -0.247", "H -0.842 2.713 0.539", "H 1.531 2.830 0.374", "H 0.211 2.885 -1.609", "H 1.240 -0.232 -1.692", "H -1.863 -2.114 -1.470", "H -2.824 -0.137 -0.559", "H -1.805 -0.095 -2.730", "H 0.568 0.002 3.059", "H -0.627 -1.923 2.327", "H -1.605 0.223 2.155", "H 2.648 -2.438 -0.587"], "the products' complex": ["Si 1.284 2.322 -0.010", "Si -0.455 1.147 1.060", "Si -1.963 0.394 -0.587", "Si 0.781 -2.661 -0.423", "O 0.112 -0.082 1.993", "O 0.040 -2.333 0.963", "H 2.020 1.443 -0.959", "H 0.742 3.475 -0.784", "H 2.274 2.857 0.968", "H -1.181 2.125 1.925", "H -3.035 -0.465 -0.013", "H -1.273 -0.384 -1.651", "H -2.615 1.565 -1.240", "H -0.142 -3.172 -1.487", "H 1.464 -1.466 -1.019", "H 1.847 -3.709 -0.289", "H 0.100 -1.055 1.553"], "held point 2": ["Si -1.852 1.201 1.535", "Si -0.071 0.233 0.353", "Si -0.067 1.093 -1.828", "Si -0.325 -2.099 0.329", "O 2.833 -1.435 -0.642", "O 3.578 -0.176 -0.388", "H -1.930 0.666 2.922", "H -3.134 0.890 0.848", "H -1.714 2.680 1.616", "H 1.197 0.619 1.037", "H 0.082 2.574 -1.814", "H -1.358 0.764 -2.489", "H 1.036 0.517 -2.640", "H 0.057 -2.690 -0.978", "H -1.757 -2.435 0.568", "H 0.470 -2.736 1.411", "H 2.957 0.332 0.161"], "intermediate 2": ["Si -0.072 -1.383 -2.341", "Si 0.813 -0.165 -0.539", "Si 0.965 1.997 -1.443", "Si -0.578 -0.308 1.563", "O -1.771 -0.309 2.972", "O -1.145 -0.808 4.194", "H -1.466 -0.938 -2.639", "H -0.163 -2.845 -2.044", "H 0.676 -1.275 -3.630", "H 2.249 -0.621 -0.477", "H -0.396 2.547 -1.718", "H 1.614 2.959 -0.502", "H 1.720 2.112 -2.728", "H 0.386 0.579 2.286", "H -0.313 -1.774 1.664", "H -1.748 0.232 0.795", "H -0.770 -0.001 4.589"], "saddle 2": ["Si 1.315 -2.184 0.735", "Si -0.378 -0.596 0.366", "Si -1.238 -1.161 -1.739", "Si 0.703 1.651 0.722", "O -1.203 3.436 -0.367", "O -0.859 1.972 -0.046", "H 2.041 -1.950 2.018", "H 2.343 -2.118 -0.346", "H 0.839 -3.598 0.775", "H -1.456 -0.969 1.344", "H -0.271 -0.776 -2.809", "H -2.507 -0.434 -2.034", "H -1.529 -2.612 -1.947", "H 0.923 3.132 0.991", "H 1.871 1.356 -0.177", "H 1.136 1.178 2.100", "H -1.730 3.675 0.415"], "intermediate 3": ["Si -2.426 -0.058 -1.014", "Si -0.186 -0.468 -1.605", "Si 0.602 1.690 -1.090", "Si 1.230 -0.701 2.431", "O 2.145 -1.124 1.077", "O 1.486 -2.271 0.462", "H -2.572 0.096 0.468", "H -3.344 -1.188 -1.371", "H -3.096 1.157 -1.585", "H -0.316 -0.305 -3.110", "H -0.123 2.873 -1.661", "H 2.028 1.900 -1.498", "H 0.592 1.926 0.389", "H -0.149 -0.343 2.037", "H 1.968 0.462 2.973", "H 1.207 -1.826 3.394", "H 0.954 -1.820 -0.295"], "held point 3": ["Si -2.928 -0.781 0.196", "Si -1.292 -1.078 -1.477", "Si -0.843 1.235 -1.617", "Si 2.317 -0.690 0.667", "O 3.702 -0.464 1.626", "O 3.777 0.951 1.960", "H -3.695 -2.034 0.504", "H -4.003 0.252 0.009", "H -2.298 -0.411 1.506", "H -2.269 -1.107 -2.652", "H 0.123 1.586 -2.711", "H -1.981 2.193 -1.831", "H -0.178 1.741 -0.372", "H 1.113 -0.340 1.450", "H 2.420 0.145 -0.548", "H 2.401 -2.135 0.366", "H 3.634 0.936 2.925"], "saddle 3": ["Si -1.812 -1.249 0.426", "Si -0.437 0.327 -0.636", "Si -0.331 2.364 0.507", "Si 1.590 -0.429 -1.487", "O 1.083 -0.090 1.215", "O 0.985 -1.477 1.687", "H -1.917 -1.046 1.895", "H -3.198 -1.114 -0.116", "H -1.417 -2.662 0.174", "H -1.279 0.655 -1.860", "H 1.069 2.781 0.792", "H -1.051 2.292 1.809", "H -0.955 3.485 -0.259", "H 2.005 -1.731 -0.887", "H 1.561 -0.680 -2.964", "H 2.686 0.554 -1.271", "H 1.420 -1.980 0.976"]}, "run_times": ["search by a learned potential (OrbMol-v2) plus a model of solvation, 4 runs (14 to 17 atoms): 27 to 1,047 s each on 16 vCPUs (AMD EPYC, Intel Xeon).", "convergence of saddles, with the descents to their ends, by B3LYP-D4 in C-PCM water, in PySCF, 7 runs (17 atoms): 313 to 915 s each on 8 vCPUs (AMD EPYC, Intel Xeon).", "relaxation of the lowest candidates by B3LYP-D4 in C-PCM water, in PySCF, 6 runs (17 atoms): 58 to 271 s each on 8 vCPUs (AMD EPYC, Intel Xeon).", "vibrations by B3LYP-D4 in C-PCM water, in PySCF, 13 runs (14 to 17 atoms): 98 to 247 s each on 16 vCPUs (AMD EPYC, Intel Xeon).", "def2-TZVPD single points in PySCF, in four functionals in SMD water, and in ωB97M-V also in C-PCM and a vacuum, 17 runs (3 to 17 atoms): 17 to 444 s each on 4 vCPUs (AMD EPYC, Intel Xeon).", "relaxed scan of a bond by B3LYP-D4 in C-PCM water, in PySCF (17 atoms): 218 s on 8 vCPUs (AMD EPYC).", "relaxation of the lowest candidates by B3LYP-D4 in C-PCM water, in PySCF, 5 runs (3 to 15 atoms): 15 to 197 s each on 4 vCPUs (AMD EPYC).", "search by a learned potential (OrbMol-v2) plus a model of solvation, 3 runs (3 to 4 atoms): 10 to 60 s each on 4 vCPUs (AMD EPYC).", "vibrations by B3LYP-D4 in C-PCM water, in PySCF, 3 runs (3 to 4 atoms): 7 to 13 s each on 4 vCPUs (AMD EPYC)."]}